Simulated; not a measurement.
{"formula": "CuPtAsO6", "space_group": "C2/c", "property": "magnetocrystalline anisotropy and orbital moments", "method": {"name": "r²SCAN with spin–orbit coupling, by second variation with a local stand-in for r²SCAN's exchange–correlation kernel in the spins' response", "program": "dft", "known_error": "On 20 ferromagnetic metals in our tests, given their measured structures and orders, it had the measured easy direction for 15 and the anisotropy constant within a factor of two for 10, but another order can reverse its sign."}, "notes": ["These values belong to the calculated collinear order, which may well not be the real one, and another order would have others.", "The finest k-mesh has 1,960 points, with 110 empty bands and a smearing of 0.1 eV.", "An element's sites are numbered as they come in the structure.", "The remaining notes are on the crystal's structure and ground state.", "A non-collinear magnetic order, of which none was calculated, may be lower.", "r²SCAN+U can choose the wrong magnetic order, or give one to a crystal that really has none.", "With a U, an order of the d orbitals can distort a crystal far more than it really does."], "caution": "The crystal's structure or ground state is in some doubt; see the notes after the results.", "values": {"anisotropy_constant_MJ_per_m3": null}, "structure": {"cell": {"a": 4.908, "b": 8.781, "c": 8.705, "beta": 92.13}, "sites": [["Cu", "4a", 0, 0, 0], ["Pt", "4e", 0, 0.3133, 0.25], ["As", "4e", 0, 0.6425, 0.25], ["O", "8f", 0.1535, 0.4907, 0.3674], ["O", "8f", 0.1657, 0.2045, 0.8635], ["O", "8f", 0.1934, 0.1519, 0.3685]], "relaxed_in": "r²SCAN+U (U = 3 eV on Cu)", "starting_structure": "a calculated one from the Alexandria database"}, "ground_state": {"method": "r²SCAN+U", "program": "dft", "energy_above_hull_meV_per_atom": 72, "magnetic_order": "ferromagnetic"}, "notes_on_the_results": {"notes": ["None of the figures below is given as a value, since it is an oxide or a halide that comes out as a metal, which is often false and then spoils the anisotropy.", "Spin–orbit coupling is added to the collinear state by second variation. In r²SCAN the spin moments within atomic spheres are Cu 0.78, Pt 0.20, O2 0.22, O3 0.11, O1 0.12 μB. This calculation leaves out the U, so its moments and gap differ from the ground state's. The net spin moment gives μ₀M = 0.25 T.", "The easiest direction comes out as [1 0 0.07]. Spins along b cost 4.30 meV per magnetic atom more, and along [−0.15 0 1], the hardest, 6.75. The barrier between the first two is K = 7.35 MJ/m³, to within about 1.46 from the k-points and their smearing.", "Orbital moments within atomic spheres, in second variation, with the spins along [1 0 0.07] and then along b, and positive where parallel to the atom's spin: Cu 0.048 and 0.061; Pt 0.104 and 0.047; O2 0.015 and 0.007; O3 0.003 and 0.000; O1 −0.001 and 0.006 μB.", "The remaining notes are on the crystal's structure and ground state.", "The crystal's relaxation began in space group P-31c with 18 atoms in the primitive cell, and didn't keep that symmetry.", "The crystal comes out as a metal with its U, which suits insulators: a U favours moments, and an order of charges or orbitals that would open a gap can be missed.", "Spin–orbit coupling takes the ground state's density of states at the Fermi level from 0.29 to 0.38 per eV per atom."]}, "run_times": {"this_property": ["r²SCAN single point with force-theorem magnetic anisotropy, 2 runs (18 atoms, 245 k-points, spin-polarised): 69 s and 4.2 min (1,960-point k-mesh for the non-self-consistent bands) on 16 vCPUs (AMD EPYC).", "pymatgen, Ewald sums of magnetic dipoles: 2 s on 4 vCPUs (AMD EPYC).", "Together these used 85 vCPU-minutes."]}}